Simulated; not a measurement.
{"formula": "KSr2PuCl8", "space_group": "P2/m", "property": "effective masses", "method": {"name": "r²SCAN+rVV10 without spin–orbit coupling or phonons, as the bare bands' conductivity masses, averaged over each edge's carriers at 300 K", "program": "The DFT code and BoltzTraP2 26.3.1"}, "notes": ["A carrier's mass is the harmonic mean over directions.", "The distance to the next band is the least at one k-point, among the states within 0.1 eV of the edge.", "A density-of-states mass is that of one band with both spins which would hold as many carriers.", "The moments are held in their order, which a real crystal may have lost at 300 K. Another order, even of nearly the same energy, can halve or double a heavy mass.", "Values are capped at 50 mₑ. A heavier mass is only rough, and the interpolation's noise can make it far too light.", "In reality an actinide's 5f bands are much changed by spin–orbit coupling and by correlation, which are left out, so the figures for any edge that is made of them are only a rough guide.", "Coordinates of k are in the reciprocal axes of the conventional cell.", "The remaining notes are on the crystal's structure and ground state.", "A partly filled 5f shell has several states in r²SCAN, and a calculation can end in one that is up to 0.1 eV per atom above the lowest, with another gap and another ranking of the magnetic orders.", "r²SCAN puts the filled 5f levels of plutonium too high and the empty ones too low, so the real gap may be much wider than r²SCAN's, as it was by 1.5 to 2 eV in our tests of three dioxides.", "With spin–orbit coupling a gap in r²SCAN+rVV10 is usually too narrow, so it needn't be nearer the real one than the gap without.", "r²SCAN+rVV10 can choose the wrong magnetic order, or give one to a crystal that really has none."], "caution": "Some of these results are doubtful; see the notes after them.", "values": {"electron_mass_mₑ": "over 50", "electron_masses_by_direction_mₑ": {"at 3° from [10−1]": 27, "at 4° from [101]": "over 50", "along b": "over 50"}, "electron_density_of_states_mass_mₑ": 15, "effective_density_of_conduction_states_at_300_K_per_cm3": 1.4e+21, "conduction_bottom_at": "zone-boundary point k = (0.5, 0, 0)", "distance_to_the_next_conduction_band_of_its_spin_eV": 0.05, "distance_to_the_conduction_bottom_of_the_other_spin_eV": 1.65, "hole_mass_mₑ": "over 50", "hole_masses_by_direction_mₑ": {"at 16° from [10−1]": "over 50", "at 18° from [101]": "over 50", "along b": "over 50"}, "hole_density_of_states_mass_mₑ": 21, "effective_density_of_valence_states_at_300_K_per_cm3": 2.4e+21, "valence_top_at": "zone-boundary point k = (0, 0.5, 0)", "distance_to_the_next_valence_band_of_its_spin_eV": 0.04, "distance_to_the_valence_top_of_the_other_spin_eV": 1.87}, "structure": {"cell": {"a": 6.551, "b": 9.013, "c": 6.43, "beta": 90.26}, "sites": [["K", "1a", 0, 0, 0], ["Sr", "2l", 0.5, 0.245, 0.5], ["Pu", "1b", 0, 0.5, 0], ["Cl", "2m", 0.2573, 0, 0.3792], ["Cl", "2n", 0.2479, 0.5, 0.3497], ["Cl", "4o", 0.2441, 0.2773, 0.8627]], "relaxed_in": "r²SCAN+rVV10", "starting_structure": "a calculated one from the Alexandria database"}, "ground_state": {"method": "r²SCAN+rVV10", "program": "dft", "energy_above_hull_meV_per_atom": 91, "magnetic_order": "ferromagnetic", "kind_of_order_is_decided_in_this_method": false}, "notes_on_the_results": {"notes": ["Electrons, whose edge lies at the zone-boundary point k = (0.5, 0, 0): 27.2 mₑ at 3° from [10−1], 90 at 4° from [101] and 10000 along b, with a harmonic mean of 62. Their density-of-states mass, that of one band with both spins which would hold as many carriers as all their valleys do, is 14.6 mₑ. At the edge's own wavevector, the next band of its spin lies 0.05 eV higher. Among the states within 0.1 eV of the edge, that vertical distance is no smaller. The other spin's edge lies about 1.65 eV higher.", "The valence band comes within 0.02 eV of its top at the zone-boundary point k = (0.5, 0, 0) too.", "Holes, whose edge lies at the zone-boundary point k = (0, 0.5, 0): 610 mₑ at 16° from [10−1], 1700 at 18° from [101] and 30000 along b, with a harmonic mean of 1300. Their band comes within 0.02 eV of that edge at the zone-boundary point k = (0.5, 0, 0), where the gap counts as direct. Their density-of-states mass, that of one band with both spins which would hold as many carriers as all their valleys do, is 21.1 mₑ. At the edge's own wavevector, the next band of its spin lies 0.08 eV lower. Among the states within 0.1 eV of the edge, that vertical distance falls to about 0.04 eV. The other spin's edge lies about 1.87 eV lower.", "HSE06 puts the conduction bottom at zone-boundary point k = (0, 0.5, 0.5), so the electrons' masses may differ from these.", "HSE06 puts the valence top at Γ, so the holes' masses may differ from these.", "The gap of these bands, 1.15 eV, is well under HSE06's, 3.68, so their edges may be other states than the real ones, or have other shapes.", "The remaining notes are on the crystal's structure and ground state.", "The ground state's moments on plutonium are the spins alone, without the orbital moments that spin–orbit coupling brings. The real moments on plutonium, and their order, may be quite different, or they may vanish.", "The magnetic order is undecided, since the lowest states are too close to rank with confidence."], "on_the_method": {"known_error": "We have no test on magnets or on bands as narrow as its electrons' and holes', whose masses depend strongly on the functional, and whose real carriers often hop as small polarons."}}, "run_times": {"this_property": ["r²SCAN+rVV10 single point with band energies, 4 runs (12 atoms, 96 k-points, spin-polarised): from 54 s (bands at 52 k-points) to 2.0 min (bands at 320 k-points) on 16 vCPUs (Intel Xeon), summing to 5.6 min.", "BoltzTraP2, band interpolation and Boltzmann transport (12 atoms, 5 bands, 66 irreducible k-points): 3 s on 4 vCPUs (Intel Xeon).", "Together these used 90 vCPU-minutes."]}}